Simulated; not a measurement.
{"formula": "TiRu4Al3", "space_group": "I4/mmm", "property": "surface energy and work function", "of": {"face": "(1 0 1)", "terminations": ["half a plane of Ru, with Ti at 0.51 Å beneath it as cut", "half a plane of Ru, with Al at 0.49 Å, Ru at 0.98 Å, Al at 1.49 Å, Ru at 2.00 Å and Al at 2.49 Å beneath it as cut"]}, "method": {"name": "r²SCAN on a slab", "program": "dft", "known_error": "In our r²SCAN tests, work functions were 0.2 eV too low on average and up to 0.7 (37 faces of 16 crystals), and five elements' mean surface energies within 21% of measurement; compounds' are untested."}, "notes": ["The surface stress is rough: in our test on one face of a metal, it went from 0.8 to 1.9 N/m with the mesh and the thickness.", "The cut leaves half of one plane on each side, and a face that ends in a whole plane can have very different values.", "The cut breaks 25.9 Ru–Al (2.58 to 2.62 Å), 18.5 Ru–Ru (2.93 to 3.05 Å), 11.1 Ti–Al (3.00 to 3.01 Å), 11.1 Ti–Ru (2.62 Å) and 7.4 Al–Al (3.01 Å) bonds per nm², for the two new faces together.", "The slab's two sides differ, so its energy and stress are their means, and any pair of numbers is in the order of the terminations.", "The slab is bare and stoichiometric. A learned potential (PET-OMat) chose its cut and starting positions, from which r²SCAN relaxed it, with its middle held. A reconstruction may have been missed, and no other thickness was tried."], "values": {"mean_surface_energy_J_per_m2": 2.87, "work_function_eV": [4.07, 4.62], "mean_tensile_surface_stress_averaged_over_directions_N_per_m": 2.3, "outer_atoms_move_out_from_slab_middle_A": [{"Ru": -0.15}, {"Ru": -0.31}]}, "structure": {"cell": {"a": 4.256, "c": 11.974}, "sites": [["Ti", "2a", 0, 0, 0], ["Ru", "8g", 0, 0.5, 0.1275], ["Al", "2b", 0, 0, 0.5], ["Al", "4e", 0, 0, 0.2505]], "relaxed_in": "r²SCAN", "starting_structure": "a calculated one from the Alexandria database", "slab": {"atoms": 48, "thickness_A": 12.0, "surface_cell": {"a": 6.7, "b": 8.51, "gamma": 71.5}}}, "ground_state": {"method": "r²SCAN", "program": "dft", "energy_above_hull_meV_per_atom": 0, "magnetic_order": "none"}, "notes_on_the_results": {"notes": ["Another cut of this face gives 2.91 J/m², as the mean of its two sides.", "Another cut of this face gives 2.94 J/m²."]}, "run_times": {"this_property": ["The learned potential PET-OMat, first guess at the structure, which DFT may not use (8 atoms): 11 s on 4 vCPUs (AMD EPYC).", "The learned potential PET-OMat, screening and relaxations of candidate slabs, 4 runs (at most 112 atoms): from 27 s (1 face) to 2.3 min (14 faces) on 16 vCPUs, summing to 4.1 min.", "r²SCAN relaxation in a fixed cell (40 atoms, 36 k-points, cell with vacuum, 5 steps): 87 s on 4 vCPUs (Intel Xeon 6975P-C).", "r²SCAN relaxation in a fixed cell, 4 runs (cell with vacuum): from 19 s (24 atoms, 81 k-points, 4 steps) to 1.7 min (48 atoms, 30 k-points, 6 steps) on 16 vCPUs (AMD EPYC), summing to 3.5 min.", "r²SCAN single point, 9 runs: from 18 s (24 atoms, 169 k-points, cell with vacuum) to 2.3 min (48 atoms, 63 k-points, cell with vacuum) on 16 vCPUs, summing to 6.6 min.", "r²SCAN single point (8 atoms, 1,859 k-points): 45 s on 4 vCPUs (Intel Xeon).", "Together these used 4.0 vCPU-hours.", "These runs were for 5 cuts of its faces together."]}}